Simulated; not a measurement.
{"series": "A molecule breaks one of a surface atom's bonds (the etchant: CHF₃; the proton's relay: none; the surface: β-Si₃N₄(0001) with 6.0 NH₂ and 6.0 NH per nm²; the site: 1; the atom's end groups at first: F; the kind of bond: one to the solid; the earlier steps' gas: HF)", "what_changes": "the number of earlier steps on that atom", "about": "These values are gathered from the members' own records, and the series may have further members that aren't given here. A pair of members is compared in the methods that have both. The methods disagree on it if two put it in opposite orders, each by more than any stated margin, and it's otherwise too close to tell if one is within that margin. Signs are counted likewise. A percentage is null where the mean size is within the margin. Agreement between methods doesn't show that they're right.", "quantities": [{"quantity": "the barrier from the lowest earlier minimum on the surface to the saddle, in eV", "methods_and_checks": [{"for": ["1, (*N)₂SiF₂, bond to *N (a back bond)"], "about": "Plane-wave PAW DFT on slabs in VASP 6.6.1, with no zero-point terms. A learned potential proposed the structures, r²SCAN+rVV10 converged them, and any other method is a single point on those. Where 17 saddles from the same search were set against experiments, mostly for small molecules on silicon and metals, r²SCAN+rVV10's energy from the gas was off by 0.38 eV on average (70% of their mean size), and too low in 16. Against seven measured activation energies of eliminations from silanes, halodisilanes and germanes in the gas, r²SCAN+rVV10 with zero-point terms was off by 0.18 eV on average (8%), and missed our mark on the changes between like reactions (0.28 eV off, or about 100% of their mean size). On those molecules ωB97M-V (7%) and CCSD(T) (5%) met our marks. The highest step of one atom's removal didn't predict the measured activation energies of eight whole etches of Si and SiO₂, and missed our mark. Three of those, all by halogens or their atoms, had a stage for which no path to a stable product was found, and the other five were off by 0.8 eV on average (about 80%). These checks, and any counts of repeated searches, are from calculations in our DFT code, another code. The quickest 26 of 28 steps that were searched afresh in both codes had the same sort of outcome, though in one a search found only a part of the path. Their r²SCAN+rVV10 barriers and other energies differed by a mean 0.018 eV (under 2%), and by at most 0.05 eV but for two reaction energies (0.13 and 0.28 eV), whose searches probably found different products. The other 2 weren't compared. RPBE has no dispersion term, so can put a state that dispersion binds, as it does a large adsorbed molecule, far too high. The methods' agreement is therefore also counted without it."}, {"for": ["2, (*N)SiF₃, bond to *N (a back bond)"], "about": "Plane-wave PAW DFT on slabs in VASP 6.6.1, with no zero-point terms. A learned potential proposed the structures, r²SCAN+rVV10 converged them, and any other method is a single point on those. Where 17 saddles from the same search were set against experiments, mostly for small molecules on silicon and metals, r²SCAN+rVV10's energy from the gas was off by 0.38 eV on average (70% of their mean size), and too low in 16. Against seven measured activation energies of eliminations from silanes, halodisilanes and germanes in the gas, r²SCAN+rVV10 with zero-point terms was off by 0.18 eV on average (8%), and missed our mark on the changes between like reactions (0.28 eV off, or about 100% of their mean size). On those molecules ωB97M-V (7%) and CCSD(T) (5%) met our marks. The highest step of one atom's removal didn't predict the measured activation energies of eight whole etches of Si and SiO₂, and missed our mark. Three of those, all by halogens or their atoms, had a stage for which no path to a stable product was found, and the other five were off by 0.8 eV on average (about 80%). These checks, and any counts of repeated searches, are from calculations in our DFT code, another code. The quickest 26 of 28 steps that were searched afresh in both codes had the same sort of outcome, though in one a search found only a part of the path. Their r²SCAN+rVV10 barriers and other energies differed by a mean 0.018 eV (under 2%), and by at most 0.05 eV but for two reaction energies (0.13 and 0.28 eV), whose searches probably found different products. The other 2 weren't compared. RPBE has no dispersion term, so can put a state that dispersion binds, as it does a large adsorbed molecule, far too high. The methods' agreement is therefore also counted without it. A value “on a cluster” is a hybrid's on the slab, corrected to the named method on a cluster that is cut from it, and so isn't independent of that hybrid's."}], "members": [{"member": "1, (*N)₂SiF₂, bond to *N (a back bond)", "note": "Its own record lists a doubt.", "r²SCAN+rVV10": 3.03, "HSE06-D3(BJ)": 3.52, "rev-vdW-DF2": 2.93, "RPBE": 3.57}, {"member": "2, (*N)SiF₃, bond to *N (a back bond)", "note": "Its own record lists a doubt. Its path starts after some of the surface's atoms have changed their bonds, whose barrier wasn't calculated. It counts from a form of the surface 0.13 eV below the prepared one.", "r²SCAN+rVV10": 3.36, "HSE06-D3(BJ)": 3.86, "rev-vdW-DF2": 3.27, "RPBE": 3.87}], "agreement": {"margin": 0.03, "all methods but RPBE": {"on_each_member's_sign": {"agree": 2, "disagree": 0}, "on_each_pair's_order": {"agree": 1, "disagree": 0}}, "all methods": {"on_each_member's_sign": {"agree": 2, "disagree": 0}, "on_each_pair's_order": {"agree": 1, "disagree": 0}}, "HSE06-D3(BJ) against r²SCAN+rVV10": {"on_each_member's_sign": {"agree": 2, "disagree": 0}, "on_each_pair's_order": {"agree": 1, "disagree": 0}, "mean_difference": 0.495, "mean_absolute_difference_as_percent_of_the_mean_size": 15.5, "mean_absolute_difference_in_changes_between_members_as_percent_of_their_mean_size": 3.0}, "rev-vdW-DF2 against r²SCAN+rVV10": {"on_each_member's_sign": {"agree": 2, "disagree": 0}, "on_each_pair's_order": {"agree": 1, "disagree": 0}, "mean_difference": -0.095, "mean_absolute_difference_as_percent_of_the_mean_size": 3.0, "mean_absolute_difference_in_changes_between_members_as_percent_of_their_mean_size": 3.0}, "RPBE against r²SCAN+rVV10": {"on_each_member's_sign": {"agree": 2, "disagree": 0}, "on_each_pair's_order": {"agree": 1, "disagree": 0}, "mean_difference": 0.525, "mean_absolute_difference_as_percent_of_the_mean_size": 16.4, "mean_absolute_difference_in_changes_between_members_as_percent_of_their_mean_size": 9.1}}}, {"quantity": "the largest rise on the whole way from the reactants to the products, any desorption included, in eV", "methods_and_checks": [{"for": ["1, (*N)₂SiF₂, bond to *N (a back bond)"], "about": "Plane-wave PAW DFT on slabs in VASP 6.6.1, with no zero-point terms. A learned potential proposed the structures, r²SCAN+rVV10 converged them, and any other method is a single point on those. Where 17 saddles from the same search were set against experiments, mostly for small molecules on silicon and metals, r²SCAN+rVV10's energy from the gas was off by 0.38 eV on average (70% of their mean size), and too low in 16. Against seven measured activation energies of eliminations from silanes, halodisilanes and germanes in the gas, r²SCAN+rVV10 with zero-point terms was off by 0.18 eV on average (8%), and missed our mark on the changes between like reactions (0.28 eV off, or about 100% of their mean size). On those molecules ωB97M-V (7%) and CCSD(T) (5%) met our marks. The highest step of one atom's removal didn't predict the measured activation energies of eight whole etches of Si and SiO₂, and missed our mark. Three of those, all by halogens or their atoms, had a stage for which no path to a stable product was found, and the other five were off by 0.8 eV on average (about 80%). These checks, and any counts of repeated searches, are from calculations in our DFT code, another code. The quickest 26 of 28 steps that were searched afresh in both codes had the same sort of outcome, though in one a search found only a part of the path. Their r²SCAN+rVV10 barriers and other energies differed by a mean 0.018 eV (under 2%), and by at most 0.05 eV but for two reaction energies (0.13 and 0.28 eV), whose searches probably found different products. The other 2 weren't compared. RPBE has no dispersion term, so can put a state that dispersion binds, as it does a large adsorbed molecule, far too high. The methods' agreement is therefore also counted without it."}, {"for": ["2, (*N)SiF₃, bond to *N (a back bond)"], "about": "Plane-wave PAW DFT on slabs in VASP 6.6.1, with no zero-point terms. A learned potential proposed the structures, r²SCAN+rVV10 converged them, and any other method is a single point on those. Where 17 saddles from the same search were set against experiments, mostly for small molecules on silicon and metals, r²SCAN+rVV10's energy from the gas was off by 0.38 eV on average (70% of their mean size), and too low in 16. Against seven measured activation energies of eliminations from silanes, halodisilanes and germanes in the gas, r²SCAN+rVV10 with zero-point terms was off by 0.18 eV on average (8%), and missed our mark on the changes between like reactions (0.28 eV off, or about 100% of their mean size). On those molecules ωB97M-V (7%) and CCSD(T) (5%) met our marks. The highest step of one atom's removal didn't predict the measured activation energies of eight whole etches of Si and SiO₂, and missed our mark. Three of those, all by halogens or their atoms, had a stage for which no path to a stable product was found, and the other five were off by 0.8 eV on average (about 80%). These checks, and any counts of repeated searches, are from calculations in our DFT code, another code. The quickest 26 of 28 steps that were searched afresh in both codes had the same sort of outcome, though in one a search found only a part of the path. Their r²SCAN+rVV10 barriers and other energies differed by a mean 0.018 eV (under 2%), and by at most 0.05 eV but for two reaction energies (0.13 and 0.28 eV), whose searches probably found different products. The other 2 weren't compared. RPBE has no dispersion term, so can put a state that dispersion binds, as it does a large adsorbed molecule, far too high. The methods' agreement is therefore also counted without it. A value “on a cluster” is a hybrid's on the slab, corrected to the named method on a cluster that is cut from it, and so isn't independent of that hybrid's."}], "members": [{"member": "1, (*N)₂SiF₂, bond to *N (a back bond)", "note": "Its own record lists a doubt.", "r²SCAN+rVV10": 3.03, "HSE06-D3(BJ)": 3.52, "rev-vdW-DF2": 2.93, "RPBE": 3.57}, {"member": "2, (*N)SiF₃, bond to *N (a back bond)", "note": "Its own record lists a doubt. Its path starts after some of the surface's atoms have changed their bonds, whose barrier wasn't calculated. It counts from a form of the surface 0.13 eV below the prepared one.", "r²SCAN+rVV10": 3.36, "HSE06-D3(BJ)": 3.86, "rev-vdW-DF2": 3.27, "RPBE": 3.92}], "agreement": {"margin": 0.03, "all methods but RPBE": {"on_each_member's_sign": {"agree": 2, "disagree": 0}, "on_each_pair's_order": {"agree": 1, "disagree": 0}}, "all methods": {"on_each_member's_sign": {"agree": 2, "disagree": 0}, "on_each_pair's_order": {"agree": 1, "disagree": 0}}, "HSE06-D3(BJ) against r²SCAN+rVV10": {"on_each_member's_sign": {"agree": 2, "disagree": 0}, "on_each_pair's_order": {"agree": 1, "disagree": 0}, "mean_difference": 0.495, "mean_absolute_difference_as_percent_of_the_mean_size": 15.5, "mean_absolute_difference_in_changes_between_members_as_percent_of_their_mean_size": 3.0}, "rev-vdW-DF2 against r²SCAN+rVV10": {"on_each_member's_sign": {"agree": 2, "disagree": 0}, "on_each_pair's_order": {"agree": 1, "disagree": 0}, "mean_difference": -0.095, "mean_absolute_difference_as_percent_of_the_mean_size": 3.0, "mean_absolute_difference_in_changes_between_members_as_percent_of_their_mean_size": 3.0}, "RPBE against r²SCAN+rVV10": {"on_each_member's_sign": {"agree": 2, "disagree": 0}, "on_each_pair's_order": {"agree": 1, "disagree": 0}, "mean_difference": 0.55, "mean_absolute_difference_as_percent_of_the_mean_size": 17.2, "mean_absolute_difference_in_changes_between_members_as_percent_of_their_mean_size": 6.1}}}, {"quantity": "the saddle's energy from the gas, in eV", "methods_and_checks": [{"for": ["1, (*N)₂SiF₂, bond to *N (a back bond)"], "about": "Plane-wave PAW DFT on slabs in VASP 6.6.1, with no zero-point terms. A learned potential proposed the structures, r²SCAN+rVV10 converged them, and any other method is a single point on those. Where 17 saddles from the same search were set against experiments, mostly for small molecules on silicon and metals, r²SCAN+rVV10's energy from the gas was off by 0.38 eV on average (70% of their mean size), and too low in 16. Against seven measured activation energies of eliminations from silanes, halodisilanes and germanes in the gas, r²SCAN+rVV10 with zero-point terms was off by 0.18 eV on average (8%), and missed our mark on the changes between like reactions (0.28 eV off, or about 100% of their mean size). On those molecules ωB97M-V (7%) and CCSD(T) (5%) met our marks. The highest step of one atom's removal didn't predict the measured activation energies of eight whole etches of Si and SiO₂, and missed our mark. Three of those, all by halogens or their atoms, had a stage for which no path to a stable product was found, and the other five were off by 0.8 eV on average (about 80%). These checks, and any counts of repeated searches, are from calculations in our DFT code, another code. The quickest 26 of 28 steps that were searched afresh in both codes had the same sort of outcome, though in one a search found only a part of the path. Their r²SCAN+rVV10 barriers and other energies differed by a mean 0.018 eV (under 2%), and by at most 0.05 eV but for two reaction energies (0.13 and 0.28 eV), whose searches probably found different products. The other 2 weren't compared. RPBE has no dispersion term, so can put a state that dispersion binds, as it does a large adsorbed molecule, far too high. The methods' agreement is therefore also counted without it."}, {"for": ["2, (*N)SiF₃, bond to *N (a back bond)"], "about": "Plane-wave PAW DFT on slabs in VASP 6.6.1, with no zero-point terms. A learned potential proposed the structures, r²SCAN+rVV10 converged them, and any other method is a single point on those. Where 17 saddles from the same search were set against experiments, mostly for small molecules on silicon and metals, r²SCAN+rVV10's energy from the gas was off by 0.38 eV on average (70% of their mean size), and too low in 16. Against seven measured activation energies of eliminations from silanes, halodisilanes and germanes in the gas, r²SCAN+rVV10 with zero-point terms was off by 0.18 eV on average (8%), and missed our mark on the changes between like reactions (0.28 eV off, or about 100% of their mean size). On those molecules ωB97M-V (7%) and CCSD(T) (5%) met our marks. The highest step of one atom's removal didn't predict the measured activation energies of eight whole etches of Si and SiO₂, and missed our mark. Three of those, all by halogens or their atoms, had a stage for which no path to a stable product was found, and the other five were off by 0.8 eV on average (about 80%). These checks, and any counts of repeated searches, are from calculations in our DFT code, another code. The quickest 26 of 28 steps that were searched afresh in both codes had the same sort of outcome, though in one a search found only a part of the path. Their r²SCAN+rVV10 barriers and other energies differed by a mean 0.018 eV (under 2%), and by at most 0.05 eV but for two reaction energies (0.13 and 0.28 eV), whose searches probably found different products. The other 2 weren't compared. RPBE has no dispersion term, so can put a state that dispersion binds, as it does a large adsorbed molecule, far too high. The methods' agreement is therefore also counted without it. A value “on a cluster” is a hybrid's on the slab, corrected to the named method on a cluster that is cut from it, and so isn't independent of that hybrid's."}], "members": [{"member": "1, (*N)₂SiF₂, bond to *N (a back bond)", "note": "Its own record lists a doubt.", "r²SCAN+rVV10": 2.53, "HSE06-D3(BJ)": 3.1, "rev-vdW-DF2": 2.49, "RPBE": 3.53}, {"member": "2, (*N)SiF₃, bond to *N (a back bond)", "note": "Its own record lists a doubt. Its path starts after some of the surface's atoms have changed their bonds, whose barrier wasn't calculated. It counts from a form of the surface 0.13 eV below the prepared one.", "r²SCAN+rVV10": 2.93, "HSE06-D3(BJ)": 3.51, "rev-vdW-DF2": 2.9, "RPBE": 3.92, "ωB97M-V on a cluster": 3.45}], "agreement": {"margin": 0.03, "all methods but RPBE and ωB97M-V on a cluster": {"on_each_member's_sign": {"agree": 2, "disagree": 0}, "on_each_pair's_order": {"agree": 1, "disagree": 0}}, "all methods": {"on_each_member's_sign": {"agree": 2, "disagree": 0}, "on_each_pair's_order": {"agree": 1, "disagree": 0}}, "HSE06-D3(BJ) against r²SCAN+rVV10": {"on_each_member's_sign": {"agree": 2, "disagree": 0}, "on_each_pair's_order": {"agree": 1, "disagree": 0}, "mean_difference": 0.575, "mean_absolute_difference_as_percent_of_the_mean_size": 21.1, "mean_absolute_difference_in_changes_between_members_as_percent_of_their_mean_size": 2.5}, "rev-vdW-DF2 against r²SCAN+rVV10": {"on_each_member's_sign": {"agree": 2, "disagree": 0}, "on_each_pair's_order": {"agree": 1, "disagree": 0}, "mean_difference": -0.035, "mean_absolute_difference_as_percent_of_the_mean_size": 1.3, "mean_absolute_difference_in_changes_between_members_as_percent_of_their_mean_size": 2.5}, "RPBE against r²SCAN+rVV10": {"on_each_member's_sign": {"agree": 2, "disagree": 0}, "on_each_pair's_order": {"agree": 1, "disagree": 0}, "mean_difference": 0.995, "mean_absolute_difference_as_percent_of_the_mean_size": 36.4, "mean_absolute_difference_in_changes_between_members_as_percent_of_their_mean_size": 2.5}}}, {"quantity": "the adsorption energy, in eV", "methods_and_checks": [{"for": ["1, (*N)₂SiF₂, bond to *N (a back bond)"], "about": "Plane-wave PAW DFT on slabs in VASP 6.6.1, with no zero-point terms. A learned potential proposed the structures, r²SCAN+rVV10 converged them, and any other method is a single point on those. Where 17 saddles from the same search were set against experiments, mostly for small molecules on silicon and metals, r²SCAN+rVV10's energy from the gas was off by 0.38 eV on average (70% of their mean size), and too low in 16. Against seven measured activation energies of eliminations from silanes, halodisilanes and germanes in the gas, r²SCAN+rVV10 with zero-point terms was off by 0.18 eV on average (8%), and missed our mark on the changes between like reactions (0.28 eV off, or about 100% of their mean size). On those molecules ωB97M-V (7%) and CCSD(T) (5%) met our marks. The highest step of one atom's removal didn't predict the measured activation energies of eight whole etches of Si and SiO₂, and missed our mark. Three of those, all by halogens or their atoms, had a stage for which no path to a stable product was found, and the other five were off by 0.8 eV on average (about 80%). These checks, and any counts of repeated searches, are from calculations in our DFT code, another code. The quickest 26 of 28 steps that were searched afresh in both codes had the same sort of outcome, though in one a search found only a part of the path. Their r²SCAN+rVV10 barriers and other energies differed by a mean 0.018 eV (under 2%), and by at most 0.05 eV but for two reaction energies (0.13 and 0.28 eV), whose searches probably found different products. The other 2 weren't compared. RPBE has no dispersion term, so can put a state that dispersion binds, as it does a large adsorbed molecule, far too high. The methods' agreement is therefore also counted without it."}, {"for": ["2, (*N)SiF₃, bond to *N (a back bond)"], "about": "Plane-wave PAW DFT on slabs in VASP 6.6.1, with no zero-point terms. A learned potential proposed the structures, r²SCAN+rVV10 converged them, and any other method is a single point on those. Where 17 saddles from the same search were set against experiments, mostly for small molecules on silicon and metals, r²SCAN+rVV10's energy from the gas was off by 0.38 eV on average (70% of their mean size), and too low in 16. Against seven measured activation energies of eliminations from silanes, halodisilanes and germanes in the gas, r²SCAN+rVV10 with zero-point terms was off by 0.18 eV on average (8%), and missed our mark on the changes between like reactions (0.28 eV off, or about 100% of their mean size). On those molecules ωB97M-V (7%) and CCSD(T) (5%) met our marks. The highest step of one atom's removal didn't predict the measured activation energies of eight whole etches of Si and SiO₂, and missed our mark. Three of those, all by halogens or their atoms, had a stage for which no path to a stable product was found, and the other five were off by 0.8 eV on average (about 80%). These checks, and any counts of repeated searches, are from calculations in our DFT code, another code. The quickest 26 of 28 steps that were searched afresh in both codes had the same sort of outcome, though in one a search found only a part of the path. Their r²SCAN+rVV10 barriers and other energies differed by a mean 0.018 eV (under 2%), and by at most 0.05 eV but for two reaction energies (0.13 and 0.28 eV), whose searches probably found different products. The other 2 weren't compared. RPBE has no dispersion term, so can put a state that dispersion binds, as it does a large adsorbed molecule, far too high. The methods' agreement is therefore also counted without it. A value “on a cluster” is a hybrid's on the slab, corrected to the named method on a cluster that is cut from it, and so isn't independent of that hybrid's."}], "members": [{"member": "1, (*N)₂SiF₂, bond to *N (a back bond)", "note": "Its own record lists a doubt.", "r²SCAN+rVV10": -0.5, "HSE06-D3(BJ)": -0.42, "rev-vdW-DF2": -0.44, "RPBE": -0.04}, {"member": "2, (*N)SiF₃, bond to *N (a back bond)", "note": "Its own record lists a doubt. Its path starts after some of the surface's atoms have changed their bonds, whose barrier wasn't calculated. It counts from a form of the surface 0.13 eV below the prepared one.", "r²SCAN+rVV10": -0.43, "HSE06-D3(BJ)": -0.35, "rev-vdW-DF2": -0.36, "RPBE": 0.04}], "agreement": {"margin": 0.03, "all methods but RPBE": {"on_each_member's_sign": {"agree": 2, "disagree": 0}, "on_each_pair's_order": {"agree": 1, "disagree": 0}}, "all methods": {"on_each_member's_sign": {"agree": 1, "disagree": 1}, "on_each_pair's_order": {"agree": 1, "disagree": 0}}, "HSE06-D3(BJ) against r²SCAN+rVV10": {"on_each_member's_sign": {"agree": 2, "disagree": 0}, "on_each_pair's_order": {"agree": 1, "disagree": 0}, "mean_difference": 0.08, "mean_absolute_difference_as_percent_of_the_mean_size": 17.2, "mean_absolute_difference_in_changes_between_members_as_percent_of_their_mean_size": 0.0}, "rev-vdW-DF2 against r²SCAN+rVV10": {"on_each_member's_sign": {"agree": 2, "disagree": 0}, "on_each_pair's_order": {"agree": 1, "disagree": 0}, "mean_difference": 0.065, "mean_absolute_difference_as_percent_of_the_mean_size": 14.0, "mean_absolute_difference_in_changes_between_members_as_percent_of_their_mean_size": 14.3}, "RPBE against r²SCAN+rVV10": {"on_each_member's_sign": {"agree": 1, "disagree": 1}, "on_each_pair's_order": {"agree": 1, "disagree": 0}, "mean_difference": 0.465, "mean_absolute_difference_as_percent_of_the_mean_size": 100.0, "mean_absolute_difference_in_changes_between_members_as_percent_of_their_mean_size": 14.3}}}, {"quantity": "the reaction energy, in eV", "methods_and_checks": [{"for": ["1, (*N)₂SiF₂, bond to *N (a back bond)"], "about": "Plane-wave PAW DFT on slabs in VASP 6.6.1, with no zero-point terms. A learned potential proposed the structures, r²SCAN+rVV10 converged them, and any other method is a single point on those. Where 17 saddles from the same search were set against experiments, mostly for small molecules on silicon and metals, r²SCAN+rVV10's energy from the gas was off by 0.38 eV on average (70% of their mean size), and too low in 16. Against seven measured activation energies of eliminations from silanes, halodisilanes and germanes in the gas, r²SCAN+rVV10 with zero-point terms was off by 0.18 eV on average (8%), and missed our mark on the changes between like reactions (0.28 eV off, or about 100% of their mean size). On those molecules ωB97M-V (7%) and CCSD(T) (5%) met our marks. The highest step of one atom's removal didn't predict the measured activation energies of eight whole etches of Si and SiO₂, and missed our mark. Three of those, all by halogens or their atoms, had a stage for which no path to a stable product was found, and the other five were off by 0.8 eV on average (about 80%). These checks, and any counts of repeated searches, are from calculations in our DFT code, another code. The quickest 26 of 28 steps that were searched afresh in both codes had the same sort of outcome, though in one a search found only a part of the path. Their r²SCAN+rVV10 barriers and other energies differed by a mean 0.018 eV (under 2%), and by at most 0.05 eV but for two reaction energies (0.13 and 0.28 eV), whose searches probably found different products. The other 2 weren't compared. RPBE has no dispersion term, so can put a state that dispersion binds, as it does a large adsorbed molecule, far too high. The methods' agreement is therefore also counted without it."}, {"for": ["2, (*N)SiF₃, bond to *N (a back bond)"], "about": "Plane-wave PAW DFT on slabs in VASP 6.6.1, with no zero-point terms. A learned potential proposed the structures, r²SCAN+rVV10 converged them, and any other method is a single point on those. Where 17 saddles from the same search were set against experiments, mostly for small molecules on silicon and metals, r²SCAN+rVV10's energy from the gas was off by 0.38 eV on average (70% of their mean size), and too low in 16. Against seven measured activation energies of eliminations from silanes, halodisilanes and germanes in the gas, r²SCAN+rVV10 with zero-point terms was off by 0.18 eV on average (8%), and missed our mark on the changes between like reactions (0.28 eV off, or about 100% of their mean size). On those molecules ωB97M-V (7%) and CCSD(T) (5%) met our marks. The highest step of one atom's removal didn't predict the measured activation energies of eight whole etches of Si and SiO₂, and missed our mark. Three of those, all by halogens or their atoms, had a stage for which no path to a stable product was found, and the other five were off by 0.8 eV on average (about 80%). These checks, and any counts of repeated searches, are from calculations in our DFT code, another code. The quickest 26 of 28 steps that were searched afresh in both codes had the same sort of outcome, though in one a search found only a part of the path. Their r²SCAN+rVV10 barriers and other energies differed by a mean 0.018 eV (under 2%), and by at most 0.05 eV but for two reaction energies (0.13 and 0.28 eV), whose searches probably found different products. The other 2 weren't compared. RPBE has no dispersion term, so can put a state that dispersion binds, as it does a large adsorbed molecule, far too high. The methods' agreement is therefore also counted without it. A value “on a cluster” is a hybrid's on the slab, corrected to the named method on a cluster that is cut from it, and so isn't independent of that hybrid's."}], "members": [{"member": "1, (*N)₂SiF₂, bond to *N (a back bond)", "note": "Its own record lists a doubt. It's to the lowest product found. The path's own is +0.01 eV in r²SCAN+rVV10. The lowest product also has Si85–N103 formed, which its energy includes.", "r²SCAN+rVV10": -0.25, "HSE06-D3(BJ)": 0.09, "rev-vdW-DF2": -0.04, "RPBE": 1.35}, {"member": "2, (*N)SiF₃, bond to *N (a back bond)", "note": "Its own record lists a doubt. Its path starts after some of the surface's atoms have changed their bonds, whose barrier wasn't calculated. It counts from a form of the surface 0.13 eV below the prepared one. It's to the lowest product found. The path's own is -0.28 eV in r²SCAN+rVV10.", "r²SCAN+rVV10": -0.48, "HSE06-D3(BJ)": -0.3, "rev-vdW-DF2": -0.48, "RPBE": -0.54}], "agreement": {"margin": 0.03, "all methods but RPBE": {"on_each_member's_sign": {"agree": 1, "disagree": 1}, "on_each_pair's_order": {"agree": 1, "disagree": 0}}, "all methods": {"on_each_member's_sign": {"agree": 1, "disagree": 1}, "on_each_pair's_order": {"agree": 1, "disagree": 0}}, "HSE06-D3(BJ) against r²SCAN+rVV10": {"on_each_member's_sign": {"agree": 1, "disagree": 1}, "on_each_pair's_order": {"agree": 1, "disagree": 0}, "mean_difference": 0.26, "mean_absolute_difference_as_percent_of_the_mean_size": 71.2, "mean_absolute_difference_in_changes_between_members_as_percent_of_their_mean_size": 69.6}, "rev-vdW-DF2 against r²SCAN+rVV10": {"on_each_member's_sign": {"agree": 2, "disagree": 0}, "on_each_pair's_order": {"agree": 1, "disagree": 0}, "mean_difference": 0.105, "mean_absolute_difference_as_percent_of_the_mean_size": 28.8, "mean_absolute_difference_in_changes_between_members_as_percent_of_their_mean_size": 91.3}, "RPBE against r²SCAN+rVV10": {"on_each_member's_sign": {"agree": 1, "disagree": 1}, "on_each_pair's_order": {"agree": 1, "disagree": 0}, "mean_difference": 0.77, "mean_absolute_difference_as_percent_of_the_mean_size": 227.4, "mean_absolute_difference_in_changes_between_members_as_percent_of_their_mean_size": 721.7}}}]}